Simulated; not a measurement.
{"formula": "Li2CaGeO4", "space_group": "I-42m", "property": "band gap under pressure", "method": {"name": "r²SCAN, from cells of slightly less and more volume with the shape and atoms relaxed, at 0 K", "program": "dft", "known_error": "In our tests of r²SCAN on nine mostly stiff crystals without moments, the gap's dE/d ln V was on average 1.0 eV from the measured one and its dE/dP 7 meV per GPa, though a soft crystal's error per GPa can be many times that."}, "notes": ["The remaining notes are on the crystal's structure and ground state.", "The gap in r²SCAN is typically 20 to 30% too narrow, by our tests."], "structure": {"cell": {"a": 5.124, "c": 6.583}, "sites": [["Li", "4d", 0, 0.5, 0.25], ["Ca", "2a", 0, 0, 0], ["Ge", "2b", 0, 0, 0.5], ["O", "8i", 0.2019, 0.2019, 0.3508]], "relaxed_in": "r²SCAN", "starting_structure": "a measured one from the Crystallography Open Database"}, "values": {"gap_slope_with_pressure_meV_per_GPa": 46.6, "gap_slope_with_log_volume_eV": -4.01, "least_direct_gap_slope_with_log_volume_eV": -4.86, "hydrostatic_bulk_modulus_GPa": 85.9}, "ground_state": {"method": "r²SCAN", "program": "dft", "energy_above_hull_meV_per_atom": 0, "band_gap_eV": 5.09, "magnetic_order": "none"}, "notes_on_the_results": {"notes": ["With 2% less and more volume (steps of 0.02 in ln V), and the shape and atoms relaxed, the pressure changes by +1.82 and −1.62 GPa, which is a bulk modulus of 85.9 GPa. Each 1% of volume changes a by 0.13% and c by 0.73%.", "The r²SCAN gap changes by +80 meV when squeezed and by −80 meV when stretched, so dE/d ln V is −4.01 eV and dE/dP is 46.6 meV per GPa.", "The least direct gap changes by +97 meV when squeezed and by −97 meV when stretched, so its dE/d ln V is −4.86 eV and its dE/dP is 56.5 meV per GPa."]}, "run_times": {"this_property": ["r²SCAN relaxation in a fixed cell, 7 runs (8 atoms, 432 k-points): from 9 s (1 step) to 25 s (4 steps) on 4 vCPUs (AMD EPYC), summing to 97 s.", "r²SCAN single point with band energies, 3 runs (8 atoms, 5×5×5 k-mesh, bands at 37 k-points): 10 s each on 4 vCPUs (AMD EPYC), summing to 30 s.", "Together these used 8.5 vCPU-minutes."]}}